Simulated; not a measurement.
{"formula": "Sc5MgZr2", "space_group": "P-1", "property": "electric field gradients and quadrupole couplings", "method": {"name": "r²SCAN", "program": "dft", "known_error": "In our tests on 74 crystals, none a known magnet or with a U, 83 quadrupole couplings lay typically 10% from the measured ones, but small ones can be far off, and in four salts with nearly degenerate d orbitals Fe's Mössbauer splittings were mostly 1.6 to 3 times too large."}, "notes": ["The gradients are for atoms at rest. Vzz is the tensor's principal value of largest size. A coupling is the size of eQVzz/h, for the isotope's tabulated quadrupole moment Q (Stone, IAEA, INDC(NDS)-0833, 2021). A site's number counts its element's sites in the structure's order.", "The gradients are those of the magnetic state, whose order, uneven filling of the orbitals or slight distortion can give a site a gradient or an asymmetry that the structure's symmetry forbids. Where it makes a site's atoms differ, the largest is given. An NQR line leaves out the hyperfine field of that order, which would split it."], "caution": "Some of these results are doubtful; see the notes after them.", "structure": {"cell": {"a": 3.198, "b": 10.063, "c": 12.036, "alpha": 88.01, "beta": 87.7, "gamma": 84.91}, "sites": [["Sc", "2i", -0.0037, 0.0191, 0.3738], ["Sc", "2i", 0.2072, 0.7369, 0.2418], ["Sc", "2i", 0.2172, 0.5174, 0.6124], ["Sc", "2i", 0.2606, 0.5146, 0.8857], ["Sc", "2i", 0.2619, 0.9938, 0.8843], ["Mg", "2i", 0.3482, 0.2589, 0.2537], ["Zr", "2i", 0.2516, 0.2486, 0.9969], ["Zr", "2i", 0.394, 0.2299, 0.5211]], "relaxed_in": "r²SCAN", "starting_structure": "a calculated one from the Alexandria database"}, "values": {"sites": {"Sc1": {"Vzz_1e21_V_per_m2": 1.73, "asymmetry": 0.75, "Vzz_axis": "at 27° to its shortest bond (to Sc)", "isotope": "45Sc", "quadrupole_coupling_size_MHz": 9.21, "highest_NQR_line_MHz": 1.86}, "Sc2": {"Vzz_1e21_V_per_m2": 1.73, "asymmetry": 0.46, "Vzz_axis": "at 87° to its shortest bond (to Sc)", "isotope": "45Sc", "quadrupole_coupling_size_MHz": 9.21, "highest_NQR_line_MHz": 1.93}, "Sc3": {"Vzz_1e21_V_per_m2": -1.36, "asymmetry": 0.57, "Vzz_axis": "at 71° to its shortest bond (to Zr)", "isotope": "45Sc", "quadrupole_coupling_size_MHz": 7.21, "highest_NQR_line_MHz": 1.49}, "Sc4": {"Vzz_1e21_V_per_m2": 1.39, "asymmetry": 0.18, "Vzz_axis": "towards a neighbouring Zr", "isotope": "45Sc", "quadrupole_coupling_size_MHz": 7.37, "highest_NQR_line_MHz": 1.57}, "Sc5": {"Vzz_1e21_V_per_m2": -2.16, "asymmetry": 0.39, "Vzz_axis": "at 87° to its shortest bond (to Zr)", "isotope": "45Sc", "quadrupole_coupling_size_MHz": 11.5, "highest_NQR_line_MHz": 2.43}, "Mg": {"Vzz_1e21_V_per_m2": 1.32, "asymmetry": 0.39, "isotope": "25Mg", "quadrupole_coupling_size_MHz": 6.34, "highest_NQR_line_MHz": 1.85}, "Zr1": {"Vzz_1e21_V_per_m2": 4.79, "asymmetry": 0.75, "isotope": "91Zr", "quadrupole_coupling_size_MHz": 20.4, "highest_NQR_line_MHz": 5.61}, "Zr2": {"Vzz_1e21_V_per_m2": -2.65, "asymmetry": 0.62, "isotope": "91Zr", "quadrupole_coupling_size_MHz": 11.3, "highest_NQR_line_MHz": 3.18}}}, "ground_state": {"method": "r²SCAN", "program": "dft", "energy_above_hull_meV_per_atom": 93, "magnetic_order": "antiferromagnetic"}, "notes_on_the_results": {"notes": ["At Mg, Zr1 and Zr2, a coarser mesh of k-points may change the gradient by up to a quarter, or by 0.04 × 10²¹ V/m² where it is small.", "The remaining notes are on the crystal's structure and ground state.", "DFT often gives a metal weak moments that the real one lacks, so this one's may not be real."]}, "run_times": {"this_property": ["r²SCAN single point with electric field gradients, 2 runs (16 atoms, spin-polarised): 17 min (240 k-points) and 26 min (510 k-points) on 16 vCPUs (Intel Xeon)."]}}